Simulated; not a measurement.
{"material": "amorphous Si₆₉Mg₃₁ oxynitride with 39% N", "family": "silicate glasses and oxynitrides", "design": {"base": "Si", "second": "Mg", "second_percent": 31, "third": null, "third_percent": 0, "fourth": null, "fourth_percent": 0, "nitrogen": 39}, "nominal_atomic_percent": {"Mg": 12.84, "N": 22.85, "O": 35.73, "Si": 28.58}, "method": "One cell of this glass, which learned potentials quenched from the melt and DFT then relaxed. One cell's values scatter about the glass's. Springs kept the hot anions from pairing. So fast a quench leaves more disorder than a real glass has, and the composition may really crystallise or unmix. VASP then calculated the cells in r²SCAN+rVV10 at one k-point, without spin. A cell counts as relaxed if no force is over 0.15 eV/Å. A learned potential proposes how the ions follow a strain or a field, and directions in which it slides are pinned. That can leave one cell's modulus a fifth too high. The moduli are Voigt's averages, an upper bound. Neighbours are counted within 1.32 times the cation's usual distance to its three nearest anions, and their means are over the cations. The mean bond length averages each kind of bond's median. The formation energy is from the elements' crystals and molecules, whose runs had their own cutoff and k-meshes, with no correction. The electrons' responses are plain r²SCAN's. The spectrum is of independent electrons on a finer mesh, with the empty bands raised by HSE06's shift. Tauc's line is fitted where α is 30,000 to 200,000 per cm, and no gap is given where it ends well below the cells' lowest transitions. The index is at 633 nm, from ε∞ in a finite field, with that spectrum's dispersion.", "check_against_measurements": {"summary": "Against measurements on dense films and bulk glasses of oxides and oxynitrides, this method's mean error, and its root-mean-square error in a change, were: density 1% low and 5% (45 cases); Young's modulus 18% low and 21% (29 cases); index 1% high and 3% (34 cases); dielectric constant κ 3% low and 37% (76 cases); Tauc gap 13% low and 23% (31 cases, and 1 with no value). Over amorphous materials of all sorts, they were 1% high and 2% for 50 bond lengths, and 1% high and 13% for 53 coordination numbers. No formation energy or thermal conductivity was compared.", "properties": {"density": {"bar": "met", "least_change_taken_as_resolved": "12%"}, "Young's modulus": {"bar": "missed, with an error in a change of 21% (23% among films), against a bar of 11% and 64% for predicting no change", "least_change_taken_as_resolved": "26%"}, "refractive index": {"bar": "missed, with an error in a change of 4.1% among films, against a bar of 3.5% and 19% for predicting no change", "least_change_taken_as_resolved": "7%"}, "dielectric constant κ": {"bar": "missed, with an error in a change of 37% (45% among films), against a bar of 15% and 90% for predicting no change", "least_change_taken_as_resolved": "45%"}, "Tauc gap": {"bar": "missed, with an error in a change of 23%, against a bar of 9% and 39% for predicting no change", "least_change_taken_as_resolved": "26%"}, "mean bond length": {"bar": "missed, with an error in a change of 2.7% among films, against a bar of 2% and 22% for predicting no change", "least_change_taken_as_resolved": "4%"}, "mean coordination number": {"bar": "missed, with an error in a change of 13% (15% among films), against a bar of 10% and 69% for predicting no change", "least_change_taken_as_resolved": "17%"}}}, "atoms_in_the_cell": {"Mg": 12, "N": 22, "O": 35, "Si": 28}, "density_g_per_cm3": 2.747, "youngs_modulus_gpa": 125.749, "mean_coordination": 4.125, "mean_bond_length_angstrom": 1.798, "formation_energy_ev_per_atom": -2.201, "static_dielectric_constant": 7.753, "refractive_index": 1.729, "tauc_gap_ev": 5.147, "bulk_modulus_gpa": 89.36, "shear_modulus_gpa": 49.685, "electronic_dielectric_constant": 2.929, "hse06_gap_between_levels_at_gamma_ev": 3.942, "failures": [], "structure_from_the_learned_potential": {"cubic_cell_side_angstrom": 10.617, "positions_angstrom": {"Mg": [[0.825, 9.791, 10.128], [7.207, 8.645, 9.197], [0.452, 5.638, 3.891], [4.505, 4.932, 3.741], [8.1, 5.995, 4.85], [9.207, 8.218, 7.0], [6.836, 10.262, 1.847], [3.729, 5.007, 8.778], [1.965, 3.091, 2.323], [3.86, 9.432, 2.959], [1.196, 9.939, 5.146], [4.171, 3.016, 6.327]], "N": [[6.217, 0.303, 6.605], [10.559, 5.438, 8.855], [5.813, 1.683, 1.978], [9.982, 3.518, 10.219], [6.764, 6.214, 6.32], [7.674, 1.469, 8.767], [8.324, 7.007, 8.461], [8.423, 1.756, 0.952], [10.025, 10.232, 4.299], [8.808, 1.307, 6.188], [6.212, 6.118, 3.686], [3.55, 1.208, 6.943], [5.728, 5.547, 8.847], [0.262, 8.19, 8.491], [4.802, 0.193, 4.145], [7.499, 10.271, 4.153], [2.695, 8.969, 9.578], [3.836, 5.82, 0.008], [5.427, 8.121, 9.876], [7.895, 4.204, 8.17], [4.434, 10.074, 1.052], [1.12, 1.952, 0.856]], "O": [[10.355, 3.026, 7.661], [1.27, 5.408, 0.731], [1.548, 6.115, 5.314], [3.05, 4.783, 2.482], [9.932, 0.618, 10.05], [2.154, 9.461, 7.018], [0.831, 0.777, 6.671], [6.425, 6.277, 0.884], [4.132, 6.342, 5.241], [4.746, 3.055, 4.417], [9.422, 4.695, 4.726], [0.297, 2.581, 5.105], [7.078, 4.041, 2.182], [2.661, 7.357, 1.97], [8.583, 8.642, 2.406], [2.077, 9.092, 3.655], [8.582, 6.09, 2.382], [0.309, 3.865, 2.913], [3.232, 4.566, 6.879], [9.631, 7.283, 0.212], [3.709, 1.997, 10.559], [1.79, 0.922, 9.039], [0.167, 7.241, 2.74], [2.733, 6.933, 7.596], [5.482, 2.556, 7.932], [0.731, 9.261, 1.315], [5.634, 8.507, 5.106], [7.571, 9.961, 0.026], [8.902, 7.833, 5.022], [3.424, 1.697, 2.514], [6.438, 3.153, 10.398], [2.041, 3.649, 9.505], [8.824, 2.182, 3.674], [4.921, 10.603, 9.038], [8.273, 9.7, 7.788]], "Si": [[10.351, 1.969, 6.488], [7.116, 5.833, 7.941], [8.81, 0.784, 4.541], [5.729, 6.854, 5.2], [7.007, 2.73, 1.248], [0.744, 4.555, 10.091], [5.007, 0.885, 7.706], [9.923, 3.339, 4.043], [4.293, 9.328, 10.035], [6.831, 3.008, 8.823], [2.21, 0.454, 7.51], [2.809, 5.999, 6.236], [10.106, 2.032, 0.405], [6.981, 5.683, 2.248], [9.517, 4.046, 8.624], [4.801, 1.724, 3.491], [8.278, 0.689, 10.17], [2.135, 2.102, 10.14], [9.87, 6.976, 9.191], [2.799, 5.866, 1.249], [1.98, 8.26, 8.249], [9.411, 7.352, 1.786], [7.784, 0.536, 7.319], [5.343, 6.478, 10.222], [6.004, 10.119, 5.08], [4.328, 1.129, 1.164], [1.405, 8.342, 2.377], [8.828, 9.087, 3.998]]}}, "structure_relaxed_by_dft": {"cubic_cell_side_angstrom": 10.556, "positions_angstrom": {"Mg": [[0.773, 9.751, 10.027], [7.141, 8.651, 9.11], [0.425, 5.608, 3.863], [4.462, 4.906, 3.726], [8.037, 6.006, 4.831], [9.174, 8.295, 6.977], [6.868, 10.218, 1.857], [3.779, 4.638, 8.784], [1.903, 3.032, 2.34], [3.92, 9.282, 2.967], [1.227, 9.899, 5.066], [4.149, 2.957, 6.277]], "N": [[6.186, 0.439, 6.573], [10.534, 5.426, 8.771], [5.771, 1.648, 1.994], [9.938, 3.497, 10.133], [6.668, 6.2, 6.292], [7.541, 1.627, 8.741], [8.272, 7.019, 8.38], [8.365, 1.76, 0.976], [9.976, 10.204, 4.261], [8.789, 1.362, 6.157], [6.133, 6.169, 3.648], [3.542, 1.188, 6.976], [5.852, 5.212, 8.842], [0.253, 8.187, 8.454], [4.723, 0.195, 4.162], [7.44, 10.229, 4.16], [2.695, 8.94, 9.501], [3.882, 5.615, 0.007], [5.381, 7.917, 9.685], [7.939, 4.209, 8.01], [4.474, 9.922, 1.047], [1.091, 1.893, 0.862]], "O": [[10.426, 3.021, 7.591], [1.28, 5.403, 0.695], [1.505, 5.999, 5.315], [2.992, 4.73, 2.493], [9.813, 0.625, 9.955], [2.121, 9.376, 6.934], [0.881, 0.786, 6.549], [6.459, 6.196, 0.85], [4.065, 6.31, 5.213], [4.689, 3.047, 4.384], [9.341, 4.685, 4.721], [0.32, 2.585, 4.991], [7.025, 4.015, 2.301], [2.699, 7.302, 1.893], [8.522, 8.616, 2.383], [2.107, 9.019, 3.6], [8.545, 6.074, 2.415], [0.233, 3.879, 2.824], [3.237, 4.503, 6.87], [9.548, 7.216, 0.201], [3.683, 1.871, 10.467], [1.703, 0.884, 8.973], [0.192, 7.207, 2.719], [2.704, 6.891, 7.554], [5.328, 2.647, 7.997], [0.71, 9.191, 1.269], [5.56, 8.502, 5.136], [7.46, 9.95, 0.007], [8.856, 7.812, 5.016], [3.377, 1.651, 2.479], [6.387, 3.212, 10.455], [2.052, 3.586, 9.467], [8.715, 2.191, 3.645], [4.992, 10.468, 9.001], [8.212, 9.76, 7.779]], "Si": [[10.349, 1.986, 6.403], [7.155, 5.798, 7.847], [8.753, 0.806, 4.528], [5.646, 6.854, 5.179], [6.967, 2.722, 1.323], [0.751, 4.537, 10.009], [5.004, 0.93, 7.748], [9.819, 3.348, 3.985], [4.309, 9.186, 9.955], [6.653, 3.345, 8.84], [2.199, 0.413, 7.464], [2.774, 5.928, 6.239], [10.023, 2.013, 0.396], [6.948, 5.658, 2.265], [9.518, 4.012, 8.522], [4.742, 1.703, 3.475], [8.151, 0.755, 10.076], [2.099, 2.029, 10.09], [9.815, 6.947, 9.117], [2.812, 5.782, 1.224], [1.969, 8.211, 8.191], [9.37, 7.327, 1.772], [7.733, 0.682, 7.321], [5.363, 6.297, 10.143], [5.944, 10.117, 5.1], [4.314, 1.04, 1.156], [1.436, 8.286, 2.315], [8.78, 9.059, 3.983]]}}, "run_times": ["melt and quench on the learned potential PET-MAD-S 1.6 (with VASP's single points, to correct its pressure), 6 runs (96 to 104 atoms): 2,822 to 6,201 s each on 4 vCPUs (AMD EPYC, Intel Xeon).", "r²SCAN+rVV10 relaxation in VASP, 6 runs (96 to 104 atoms): 165 to 454 s each on 16 vCPUs (AMD EPYC, Intel Xeon).", "r²SCAN response to a field in VASP, 4 runs (96 to 97 atoms): 654 to 817 s each on 16 vCPUs (AMD EPYC).", "r²SCAN+rVV10 force constants in VASP, 4 runs (96 to 97 atoms): 435 to 624 s each on 16 vCPUs (AMD EPYC).", "r²SCAN+rVV10 elastic constants in VASP, 6 runs (96 to 104 atoms): 711 to 1,168 s each on 16 vCPUs (AMD EPYC, Intel Xeon).", "HSE06 levels in VASP, 4 runs (96 to 97 atoms): 99 to 125 s each on 16 vCPUs (AMD EPYC).", "r²SCAN optical spectrum in VASP, 4 runs (96 to 97 atoms): 346 to 657 s each on 16 vCPUs (AMD EPYC, Intel Xeon)."]}